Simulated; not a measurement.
{"material": "amorphous Nb₅₃Ta₄₇ oxide", "nominal_atomic_percent": {"Nb": 15.14, "O": 71.43, "Ta": 13.43}, "how_its_cells_were_made": "The learned potential PET-MAD-S 1.6 cooled 6 melts of about 98 atoms (starting temperature 4100 to 4500 K) at 90 to 99 K/ps, with its pressure corrected to DFT's, to 45% of their starting temperature, and then to 300 K in a few ps. VASP, in r²SCAN+rVV10 without spin, then relaxed each glass's atoms and volume at 0 K. Springs kept the hot anions from pairing. So fast a quench leaves more disorder than a real glass has, and the composition may really crystallise or unmix.", "cell": "Number 6 of 6. One cell's values scatter about the glass's.", "atoms_in_the_cell": {"Nb": 15, "O": 70, "Ta": 13}, "structure": {"method": "A learned potential's quench, last relaxed in r²SCAN+rVV10 by our DFT code.", "cubic_cell_side_angstrom": 11.376, "positions_angstrom": {"Nb": [[8.02, 7.83, 0.33], [5.97, 10.85, 7.87], [9.15, 1.35, 8.89], [7.96, 4.48, 10.38], [7.07, 2.1, 5.73], [2.58, 8.35, 11.18], [2.91, 5.12, 0.65], [9.9, 0.67, 5.35], [1.13, 1.79, 7.54], [3.34, 9.54, 2.37], [3.91, 0.92, 10.06], [3.9, 6.79, 3.81], [5.92, 3.8, 2.27], [3.61, 4.05, 8.3], [10.91, 6.58, 0.17]], "O": [[9.96, 10.81, 8.79], [4.99, 8.23, 2.57], [8.77, 5.43, 8.81], [4.32, 2.62, 9.29], [2.19, 11.05, 2.77], [0.26, 1.65, 1.17], [3.47, 5.05, 10.13], [7.67, 9.47, 10.82], [3.87, 9.57, 0.45], [2.86, 8.36, 3.86], [9.17, 5.09, 4.39], [11.33, 0.33, 6.76], [9.52, 10.21, 5.85], [6.11, 1.99, 2.06], [1.8, 8.78, 1.53], [6.96, 3.54, 3.98], [11.03, 0.44, 3.87], [10.67, 3.22, 3.09], [8.84, 6.1, 11.26], [8.92, 0.89, 10.78], [2.85, 0.98, 0.03], [9.61, 3.58, 0.03], [2.03, 2.16, 5.98], [3.51, 8.11, 6.88], [5.65, 0.65, 10.92], [7.1, 4.27, 0.91], [3.47, 7.74, 9.46], [4.43, 10.7, 8.88], [4.43, 5.85, 8.01], [1.17, 4.61, 4.68], [1.82, 3.63, 8.17], [2.02, 2.48, 3.45], [6.21, 4.92, 9.86], [8.59, 1.29, 6.94], [5.97, 7.67, 8.79], [5.26, 7.83, 5.02], [6.18, 9.3, 6.89], [4.34, 4.04, 1.11], [5.95, 1.14, 7.04], [2.97, 5.9, 2.43], [5.94, 5.78, 3.46], [9.99, 7.98, 7.79], [10.07, 8.21, 0.31], [7.38, 11.28, 8.99], [4.04, 3.56, 6.54], [1.43, 8.99, 9.81], [3.41, 5.66, 5.17], [4.74, 10.95, 2.63], [10.59, 5.06, 6.63], [6.4, 7.1, 11.25], [2.26, 0.9, 8.61], [1.47, 6.69, 0.17], [10.8, 5.47, 1.65], [3.96, 6.87, 0.28], [7.53, 11.24, 1.64], [10.78, 2.13, 8.64], [1.05, 6.66, 7.87], [7.5, 3.79, 6.3], [7.82, 7.22, 4.64], [1.36, 4.03, 0.59], [10.61, 2.5, 5.7], [5.7, 1.33, 4.61], [1.0, 9.4, 7.17], [8.27, 1.18, 4.44], [7.79, 8.09, 2.11], [8.06, 2.87, 9.35], [6.95, 10.07, 4.05], [6.45, 6.04, 6.4], [11.09, 5.78, 9.85], [4.31, 3.6, 3.7]], "Ta": [[10.75, 4.16, 4.87], [10.54, 9.81, 7.39], [5.02, 6.48, 9.98], [1.05, 1.12, 2.77], [7.32, 5.29, 4.87], [2.94, 3.68, 4.88], [2.07, 8.13, 8.1], [10.98, 3.51, 1.24], [6.65, 8.29, 3.68], [10.39, 6.14, 8.12], [7.38, 11.29, 11.17], [5.32, 7.42, 7.0], [6.3, 0.34, 3.12]]}}, "density": {"method": "The volume that VASP's r²SCAN+rVV10 gave after the learned potential's quench.", "known_error": "It was 4% from the measured density (root mean square) in 45 oxide glasses and dense films.", "g_per_cm3": 5.49}, "thermal_conductivity": {"method": "Calculated by the harmonic theory of Allen and Feldman, in r²SCAN+rVV10 without spin, by our plane-wave PAW DFT code. That relaxed the cell's atoms again at its volume, to 0.003 eV/Å, and found its force constants by perturbation theory, at 500 eV and Γ. They were interpolated to 4×4×4 wavevectors, with the long-ranged forces of the Born charges. A mode's diffusivity sums its couplings to the others by the heat flux, and we gave that sum's delta function a Gaussian's standard deviation of 1.1 meV, which is four spacings of the lower half of the modes. The modes have Bose–Einstein statistics, and the structure is frozen at every temperature. Anharmonicity, the long free paths of sound waves, any electrons' heat and a film's interfaces are left out.", "known_error": "It usually reads low, and it failed its check on films. For about 55 bulk oxide glasses at room temperature, it gave a median 0.8 of the measured value, and 0.65 to 1.1 for eight in ten. About a quarter of those were measured as diffusivities, which we multiplied by our own heat capacities. For 19 oxide and nitride films the median was 0.8 too, but that range was 0.5 to 1.6, and it predicted the changes between one laboratory's films no better than assuming none. In–Zn and In–Ga–Zn oxides read 0.45 to 0.75, and no oxide of Hf or Zr could be checked. Other temperatures are nearly unchecked, and the cold values can be much lower still, as Si₃N₄'s was at 100 K.", "cautions": ["Some of these results are doubtful; see the notes after them."], "at_300_k_w_per_m_k": 0.652, "along_x_y_and_z_at_300_k_w_per_m_k": [0.673, 0.657, 0.625], "by_temperature_w_per_m_k": {"100 K": 0.355, "150 K": 0.47, "200 K": 0.551, "250 K": 0.609, "300 K": 0.652, "400 K": 0.708, "500 K": 0.741, "600 K": 0.761}, "notes_on_the_results": {"cautions": ["In this cell, some interpolated modes away from Γ are imaginary, and are left out."]}}, "dielectric_response": {"method": "Perturbation theory in r²SCAN+rVV10 by our DFT code, on a shifted 2×2×2 mesh, with the ions' part from the harmonic modes at Γ. One soft mode can dominate that part in a cell.", "known_error": "These weren't themselves checked against measurements. In 356 oxide cells both constants were a median 2% above those of a method in VASP, whose static constant erred by about 25% against measured oxides. That one was 1.6 to 1.8 times too high for five of nine films with much La or Zr, and only 0.4 to 0.6 of the four highest measured constants, those of Nb₂O₅, SrTa₂O₆, LaLuO₃ and a bismuth borate.", "electronic_dielectric_constant": 4.21, "static_dielectric_constant": 20.5, "mean_born_charges_e": {"Nb": 6.04, "O": -2.44, "Ta": 6.19}}, "run_times": ["r²SCAN+rVV10 relaxation, perturbation theory with a field and Allen–Feldman sums in our DFT code (98 atoms): 592 s on 16 vCPUs (AMD EPYC)."]}